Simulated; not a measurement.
{"formula": "K2Pd(OH)6", "space_group": "R-3", "property": "elastic stiffness", "method": {"name": "r²SCAN, from the stresses under strains of about 1% with the atoms relaxed, at 0 K", "program": "dft", "known_error": "In our tests of r²SCAN on semiconductors and insulators without moments, the bulk modulus was typically 6% from the measured one (167 crystals), and the shear modulus 4%, mostly too high (57)."}, "notes": ["The constants are the independent ones, in Voigt's notation, with x along a and y in the plane of a and b.", "The first three moduli are a polycrystal's, as Hill's means of Reuss's and Voigt's bounds, and they give the sound speeds and the Debye temperature. The hydrostatic bulk modulus is a single crystal's, in the limit of zero pressure. The minimum conductivity is Cahill's estimate of what vibrations alone would carry in the same solid fully disordered, at high temperature, and isn't the crystal's.", "An elastically stable crystal can still have unstable vibrations.", "The remaining notes are on the crystal's structure and ground state.", "In our tests on compounds of Rh, Ir, Pd, Pt or Au with oxygen or a halogen, the gap in r²SCAN was typically 30 to 50% narrower than HSE06's, which may itself be too wide."], "values": {"bulk_modulus_GPa": 38.6, "shear_modulus_GPa": 18.1, "young_modulus_GPa": 47.0, "poisson_ratio": 0.3, "elastically_stable": true, "elastic_constants_GPa": {"C11": 58.3, "C12": 22.5, "C13": 32.6, "C33": 56.3, "C44": 27.4, "C14": 8.2, "C15": -2.0}, "density_g_per_cm3": 3.2, "hydrostatic_bulk_modulus_GPa": 38.5, "bulk_modulus_bounds_GPa": [38.5, 38.7], "shear_modulus_bounds_GPa": [16.0, 20.2], "universal_anisotropy_index": 1.3, "bulk_over_shear_modulus": 2.13, "young_moduli_along_x_y_z_GPa": [35.8, 35.8, 30.0], "linear_compressibilities_along_x_y_z_per_TPa": [9.78, 9.78, 6.44], "longitudinal_sound_speed_km_per_s": 4.43, "transverse_sound_speed_km_per_s": 2.38, "mean_sound_speed_km_per_s": 2.66, "debye_temperature_K": 368, "minimum_lattice_thermal_conductivity_W_per_m_K": 1.1}, "measured": ["Measured: density 3.18 g/cm³ (X-ray density, X-ray diffraction)."], "structure": {"cell": {"a": 6.396, "c": 12.611}, "sites": [["K", "6c", 0, 0, 0.2872], ["Pd", "3a", 0, 0, 0], ["O", "18f", 0.0459, 0.4623, 0.7583], ["H", "18f", 0.0194, 0.5763, 0.7995]], "relaxed_in": "r²SCAN", "starting_structure": "a calculated one, made by putting other elements into a structure from the Materials Project or the Crystallography Open Database and relaxing it with the learned potential PET-OMat"}, "ground_state": {"method": "r²SCAN", "program": "dft", "energy_above_hull_meV_per_atom": 0, "magnetic_order": "none"}, "run_times": {"this_property": ["r²SCAN relaxation in a fixed cell for the elastic constants, 5 runs (15 atoms, 162 k-points): from 4 s (2 steps) to 19 s (4 steps) on 16 vCPUs (Intel Xeon), summing to 75 s."]}}